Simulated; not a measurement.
{"compound": "Mo(C5H5)(CO)3H", "formula": "C8H6MoO3", "g_per_mol": 246.1, "ligands_with_charges_guessed_from_their_bond_lengths": {"C5H5": "c1cc[cH-]c1, bound by 5 C", "CO": "[C-]#[O+], bound by 1 C", "H": "[H-], bound by 1 H"}, "crystal": "The start is a measured structure (at 173 K, Burchell et al., 2009, doi:10.1039/b902612f; COD 7001751). As it's used here, it's in P2_1/c and is made of molecules, with 4 C8H6MoO3 in a primitive cell.", "method": "Plane-wave PAW DFT in VASP 6.6.1, at 520 eV, without spin–orbit coupling. rev-vdW-DF2 relaxed the crystal, with its cell and in its starting symmetry unless a mode at Γ proved clearly unstable, and the free molecule. r²SCAN-D4, r²SCAN+rVV10 and, in all but the dearest crystals, PBE0-D4 are single points on those structures. The compound is taken to stay this crystal and to evaporate whole: melting, other crystal forms, the loss of a ligand and decomposition weren't calculated, so a value doesn't show that it can be sublimed. Each molecule is in a cube that keeps it over 9 Å from its images, with a dipole correction. The crystal's k-mesh is 2×2×2 for its energies, in a primitive cell of 7.6×11.1×11.5 Å. PBE0's exact exchange is cut off at 7 Å in both phases. No larger or smaller molecule was tried in the vapour. Every method shares rev-vdW-DF2's harmonic vibrations. The crystal has no thermal expansion or disorder, which overstates the entropy of sublimation and the pressure. The gas is ideal, with one conformer and any mirror image. Above its melting point the real pressure is the liquid's, which is lower. The vibrations come from finite differences, of 0.015 Å in the gas and 0.015 Å in the crystal, in a cell of 144 atoms at one k-point, with Phonopy and no dipole–dipole correction. Imaginary modes count as real, and none as under 8 cm⁻¹. By our own approximation, each group that can turn has a weak further spring, so that its entropy tends to a free rotor's and doesn't grow without limit.", "known_errors": ["In a check against measurements, rev-vdW-DF2 met our marks for enthalpies and temperatures, but missed our mark for changes between like compounds. They're mostly halides, carbonyls, cyclopentadienyls and β-diketonates, with no amide or alkoxide. Some vibrations, single points and gases' shapes were redone after its first scores.", "On 69 measured crystals the enthalpy's mean error was 13% in rev-vdW-DF2, 13% in r²SCAN-D4, 19% in r²SCAN+rVV10 and 11% in PBE0-D4, with biases of +8%, +3%, +17% and +3%. Part of that is the measurements', as two of one compound differ by 13% on average, in the 39 that have several. In rev-vdW-DF2 the change between 92 like pairs was off by 14 kJ/mol (81% of its mean size), with the right sign in 40 of the 53 changes of 10 kJ/mol or more.", "On 29, the kelvins at which a measured pressure is reached were off by 8%, 12%, 8% and 12%, in that order of methods, and the pressures by a mean 1.0, 1.6, 1.0 and 1.7 powers of ten. For the 16 metal-organics, hypothetical packings included, log10 of the calculated pressure over the measured one averaged +1.2, +1.9, +0.1 and +2.4, and 9 M(acac)3's entropies of sublimation were 12 to 20% too high, which r²SCAN+rVV10's high enthalpies offset.", "Hypothetical packings were off by 24% in 25 enthalpies and 15% in 6 temperatures, in rev-vdW-DF2. The worst temperature, ZrBr4's, was off by -44%.", "A second DFT program, our DFT code, repeated 44 early crystals' static energies on the same structures. It differed by a mean 1.5% in r²SCAN+rVV10, but was always lower in rev-vdW-DF2: by 4 to 7% for compounds with carbon, and by up to 18% for halides.", "In small crystals, 680 eV (six tested) or finer grids (five) moved the static energies by 0.6% at most. Another 3 Å on the least vacuum and the mesh's least repeat (eleven) moved them by up to 0.3%, or 2% in SbI3. A larger cell for the vibrations moved six crystals' entropies by up to 1.6%, and their lowest optical modes by up to 7%, but in 39 whose first cell had forces of over 0.04 eV/Å it moved the entropy by up to 6%, and in 17 of those a low mode by 10 to 58%. ", "For a random 30 early molecules of over 35 atoms, a longer search of the gas's shapes, from another seed, gained at most 0.6 kJ/mol (0.3% of the static energy). "], "spin": {"net_unpaired_electrons": "0", "about": "No other spin of the crystal's own molecule was calculated."}, "sublimation": [{"change": "Mo(C5H5)(CO)3H, crystal → Mo(C5H5)(CO)3H, gas", "static_energy_kJ_per_mol": {"rev-vdW-DF2": 85.8, "r²SCAN-D4": 81.2, "r²SCAN+rVV10": 91.4, "PBE0-D4": 81.2, "range": "10.2 kJ/mol, 12% of their mean size"}, "enthalpy_at_298_K_kJ_per_mol": {"rev-vdW-DF2": 80.4, "r²SCAN-D4": 75.8, "r²SCAN+rVV10": 86.1, "PBE0-D4": 75.8, "range": "10.3 kJ/mol, 13% of their mean size"}, "entropy_at_298_K_and_1_bar_J_per_mol_K": 199, "zero_point_change_kJ_per_mol": -2.9}], "vapour_pressure_over_the_crystal": {"°C": [0, 25, 50, 100], "log10_Pa": {"rev-vdW-DF2": [0.0], "r²SCAN-D4": [0.9, 2.1, 3.1, 4.8], "r²SCAN+rVV10": [-1.1, 0.3, 1.5, 3.3], "PBE0-D4": [0.9, 2.1, 3.1, 4.8]}, "K_at_which_it_is_133_Pa_(1_Torr)": {"rev-vdW-DF2": 316, "r²SCAN-D4": 298, "r²SCAN+rVV10": 339, "PBE0-D4": 298, "range": "41 K, 13% of their mean size"}}, "parts_of_the_first_static_energy_kJ_per_mol": {"parting_the_rigid_molecules_in_rev-vdW-DF2": 86.7, "their_relaxing_in_the_gas_in_rev-vdW-DF2": -0.9, "the_D4_term_of_r²SCAN-D4": 44.5, "the_D4_term_of_PBE0-D4": 76.8}, "in_rev-vdW-DF2": {"mean_bonds_Å": {"measured": {"Mo–C": 2.203}, "relaxed_crystal": {"Mo–C": 2.215}, "gas": {"Mo–C": 2.218}}, "crystal": {"density_g_per_cm3": 1.919, "short_contacts_between_molecules_Å": {"O···H": 2.36, "C···H": 2.72, "O···C": 3.25, "Mo···O": 4.23}, "lowest_optical_modes_at_Γ_cm-1": "17 19 27 31 32 38 44 49 51 51 53 54", "space_group": "P2_1/c", "hall_symbol": "-P 2ybc", "cell_Å_and_degrees": [11.052, 7.583, 11.495, 90.0, 117.86, 90.0], "fractional_sites": "Mo 0.7371 0.5055 0.7343; O 0.5943 0.8092 0.5275; O 0.8617 0.8375 0.9130; O 0.4435 0.4754 0.7119; C 0.6466 0.6950 0.6027; C 0.8137 0.7149 0.8448; C 0.5521 0.4887 0.7188; C 0.7516 0.2035 0.6867; C 0.7647 0.3090 0.5905; C 0.8654 0.2409 0.8116; C 0.8876 0.4114 0.6563; C 0.9497 0.3686 0.7930; H 0.6690 0.1117 0.6682; H 0.6948 0.3101 0.4854; H 0.8849 0.1813 0.9047; H 0.9271 0.5034 0.6101; H 0.0453 0.4229 0.8693; H 0.7310 0.5017 0.8817"}, "gas": {"Mo(C5H5)(CO)3H": {"search": "The learned potential OrbMol-v2 relaxed 24 shaken starts, with any groups turned, and no other isomer tried. DFT relaxed the shape that it has in the crystal's start, and the potential's lowest. They ended within 0.3 kJ/mol. One ring was then turned halfway to its next atom and it was relaxed again, which gained under 0.3 kJ/mol, if anything.", "ligand_atoms_at_bonding_distance": "Mo has 8 C and 1 H", "dipole_D": 4.64, "symmetry_within_0.3_Å": {"symmetry_number": 1}, "lowest_modes_cm-1": "26 78 80 85 93 102 318 319 347 395 418 450", "structure_Å": "Mo -0.113 -0.065 0.041; O 2.359 1.390 1.339; O 0.873 -2.352 1.953; O -1.634 1.978 1.878; C 1.445 0.852 0.854; C 0.516 -1.484 1.261; C -1.049 1.219 1.214; C -1.275 0.562 -1.927; C 0.109 0.855 -2.105; C -1.414 -0.850 -1.797; C 0.828 -0.385 -2.083; C -0.118 -1.435 -1.892; H -2.085 1.287 -1.903; H 0.539 1.842 -2.258; H -2.348 -1.389 -1.652; H 1.900 -0.507 -2.217; H 0.107 -2.497 -1.838; H -1.347 -0.763 1.015"}}}, "run_times": ["r²SCAN single point on a molecule, to choose its spin, in VASP (18 atoms): 68 s on 16 vCPUs (AMD EPYC).", "rev-vdW-DF2 relaxation of a crystal and its cell in VASP (72 atoms): 1,509 s on 16 vCPUs (AMD EPYC).", "rev-vdW-DF2 force constants of a crystal by finite differences in VASP, 2 runs (144 atoms): 3,879 to 3,941 s each on 16 vCPUs (AMD EPYC).", "phonons and free energies from the force constants, in Phonopy (72 atoms): 4 s on 4 vCPUs (AMD EPYC).", "single points on a crystal, up to r²SCAN+rVV10, in VASP (72 atoms): 316 s on 16 vCPUs (AMD EPYC).", "single points on a crystal, up to PBE0, in VASP (72 atoms): 4,158 s on 16 vCPUs (AMD EPYC).", "rev-vdW-DF2 single point on a molecule in its crystal's shape, in VASP (18 atoms): 78 s on 16 vCPUs (AMD EPYC).", "a search of a molecule's shapes, with the learned potential OrbMol-v2 (18 atoms): 59 s on 8 vCPUs (AMD EPYC).", "rev-vdW-DF2 relaxation of a molecule in VASP, 3 runs (18 atoms): 651 to 1,312 s each on 16 vCPUs (AMD EPYC, Intel Xeon).", "rev-vdW-DF2 force constants of a molecule by finite differences in VASP (18 atoms): 2,257 s on 16 vCPUs (AMD EPYC).", "single points on a molecule, up to r²SCAN+rVV10, in VASP (18 atoms): 277 s on 16 vCPUs (AMD EPYC).", "single points on a molecule, up to PBE0, in VASP (18 atoms): 111 s on 16 vCPUs (AMD EPYC)."]}